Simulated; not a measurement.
{"formula": "Cs2KPuO5", "space_group": "Immm", "property": "relaxed structure and formation energy", "method": {"name": "r²SCAN+U (U = 1 eV on Pu)", "program": "dft", "known_error": "On 18 oxides and halides of Np and Pu in our tests, each left out of the fit of its elements' energies, it missed measured formation enthalpies by 0.04 eV per atom on average, but, partly against estimated enthalpies, it put some halides 0.05 to 0.27 too low."}, "notes": ["A learned potential took the relaxation's first steps, and DFT finished it. No distortion of lower symmetry was looked for, except any that an order of spins or orbitals brings, so the crystal may be unstable against one.", "The values with spin–orbit coupling rest on a further run, with no atom moved and the spins started along c. All the others leave it out.", "The hull is built from a list of measured and predicted phases of these elements, in the same method. Most of those were relaxed by a learned potential and then loosely by DFT, which in a few left the potential's cell as it was.", "The energies of the metals with a U, and of O₂, F₂ and Cl₂, each have a shift that is fitted to measured formation enthalpies.", "The density takes Pu's mass number as 244.", "A label such as O1 counts that element's sites, in the structure's order.", "The formation energy is relative to bcc Cs, bcc K, Pu's fitted energy and O₂'s fitted energy.", "Our list of phases has no other structure of this formula, so none was compared.", "The moments on plutonium are the spins alone, without the orbital moment, which opposes the spin and is usually as large or larger. The real moments on plutonium, and their order, may be quite different, or they may vanish.", "Plutonium has no stable isotope, so this crystal is radioactive.", "Its gap is called direct or indirect in the zone of the magnetic cell, which is twice as large as the crystal's primitive cell and folds its bands.", "The formation energy isn't corrected for spin–orbit coupling.", "In our tests on NpO₂ and PuO₂, the gap in r²SCAN+U was 0.9 to 1.4 eV too narrow (against the measured gaps in McCleskey et al., J. Appl. Phys. 113, 013515, 2013).", "With spin–orbit coupling a gap in r²SCAN+U is usually too narrow, so it needn't be nearer the real one than the gap without.", "r²SCAN+U can choose the wrong magnetic order, or give one to a crystal that really has none."], "caution": "Some of these results are doubtful; see the notes after them.", "values": {"formation_energy_eV_per_atom": -2.199, "energy_above_hull_meV_per_atom": 22, "band_gap_eV": 1.98, "gap_is_direct": false, "least_direct_gap_eV": 2.0, "density_g_per_cm3": 5.58, "volume_Å3_per_atom": 20.8, "magnetic_order": "antiferromagnetic", "kind_of_order_is_decided_in_this_method": true, "net_moment_μB_per_formula_unit": 0.0, "band_gap_with_spin_orbit_eV": 1.4, "dimensions_of_bonding": 3, "is_polar": false, "nearest_neighbours_Å": {"Pu–O": 1.93, "Cs–O": 3.02, "K–O": 3.12}, "neighbours": {"Cs": "7 O (2 at 3.02 and 5 at 3.07 Å)", "K": "10 O (8 at 3.12 and 2 at 3.14 Å)", "Pu": "6 O (4 at 1.93 and 2 at 2.17 Å) [PuO₆ octahedron, uneven bonds]", "O1": "2 Pu at 2.17 Å (180° apart), 2 Cs at 3.07 Å and 2 K at 3.14 Å", "O2": "1 Pu at 1.93 Å, 3 Cs (1 at 3.02 and 2 at 3.07 Å) and 2 K at 3.12 Å"}, "shortest_distances_of_other_pairs_Å": {"Cs–Pu": 3.76, "K–Pu": 3.82, "Cs–Cs": 3.89}, "lowest_mixture_of_other_formulas": [{"formula": "CsK2PuO5", "space_group": "Immm", "share_of_atoms": 0.5, "formation_energy_eV_per_atom": -2.253, "structure_is_from": "Alexandria"}, {"formula": "Cs2PuO4", "space_group": "I4/mmm", "share_of_atoms": 0.292, "formation_energy_eV_per_atom": -2.437, "structure_is_from": "the Materials Project"}, {"formula": "Cs5PuO6", "space_group": "C2/m", "share_of_atoms": 0.167, "formation_energy_eV_per_atom": -2.038, "structure_is_from": "Alexandria"}, {"formula": "CsO2", "space_group": "C2/c", "share_of_atoms": 0.042, "formation_energy_eV_per_atom": -1.056, "structure_is_from": "our own calculations"}], "energy_above_that_mixture_meV_per_atom": 22}, "structure": {"cell": {"a": 4.331, "b": 6.287, "c": 13.75}, "sites": [["Cs", "4i", 0, 0, 0.2768], ["K", "2b", 0, 0.5, 0.5], ["Pu", "2d", 0.5, 0, 0.5], ["O", "2c", 0.5, 0.5, 0], ["O", "8l", 0, 0.2833, 0.0998]], "relaxed_in": "r²SCAN+U (U = 1 eV on Pu)", "before_relaxation": {"source": "a calculated one from the Alexandria database", "space_group": "Immm", "cell": {"a": 4.353, "b": 6.456, "c": 13.876}, "sites": [["Cs", "4i", 0, 0, 0.2766], ["K", "2b", 0, 0.5, 0.5], ["Pu", "2d", 0.5, 0, 0.5], ["O", "2c", 0.5, 0.5, 0], ["O", "8l", 0, 0.286, 0.1002]]}}, "notes_on_the_results": {"notes": ["Through its 6 O, Pu shares corners with 2 Pu (Pu–O–Pu 180°). That count leaves out Cs and K.", "Occupations of the f shells' natural orbitals, out of 1 for each spin, with U = 1 eV on Pu: Pu, majority 0.99, 0.57 × 2, 0.36, 0.24, 0.22 × 2 and minority 0.44 × 2, 0.24, 0.22, 0.20 × 2, 0.00. These 5f orbitals are found without spin–orbit coupling, which would mix them, so the real states are combinations of them.", "The electrons with a U may settle in several states, and this is the lowest that a search found in this cell."]}, "run_times": {"relaxation_and_ground_state": ["The learned potential PET-OMat, first guess at the structure, which DFT may not use (9 atoms): 6 s on 4 vCPUs (Intel Xeon).", "r²SCAN+U single point, 14 runs: from 11 s (9 atoms, 48 k-points, light settings) to 70 s (9 atoms, 192 k-points, spin-polarised) on 4 vCPUs (Intel Xeon), summing to 7.2 min.", "r²SCAN+U single point, 3 runs (spin-polarised): from 7 s (18 atoms, 40 k-points, light settings) to 33 s (18 atoms, 120 k-points) on 16 vCPUs, summing to 51 s.", "r²SCAN+U search for the lowest filling of the orbitals, 2 runs (spin-polarised, light settings): 11 s (18 atoms, 8 k-points) and 51 s (9 atoms, 16 k-points) on 4 vCPUs (Intel Xeon).", "r²SCAN+U relaxation (9 atoms, 48 k-points, spin-polarised, 6 steps): 75 s on 4 vCPUs (Intel Xeon).", "r²SCAN+U single point with band energies, 4 runs (18 atoms, spin-polarised): from 8 s (3×3×3 k-mesh, bands at 13 k-points) to 54 s (120 k-points, bands at 81 k-points) on 16 vCPUs, summing to 2.5 min.", "r²SCAN+U+SOC single point with band energies, 2 runs (18 atoms, 3×3×3 k-mesh): 1.8 min (bands at 13 k-points) and 6.6 min (with a search for the band edges over many further k-points) on 16 vCPUs.", "Together these used 3.8 vCPU-hours."]}}